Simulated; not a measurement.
{"formula": "Mg2IrAg2", "space_group": "I4/mmm", "property": "phonon-limited electrical resistivity", "method": {"name": "Harmonic phonons and their coupling to the electrons by linear response in r²SCAN, without spin–orbit coupling, and then the Boltzmann equation, whose result our own script scales to the converged plasma energy", "program": "dft", "known_error": "In our tests it gave 0.35 to 1.6 times the measured resistivities of 37 compounds, and typically 0.85 times."}, "notes": ["The mesh of phonons stands for a supercell 14 Å wide. The electrons' smearing of 0.4 eV, with which the phonons were calculated, can hide a weak charge-density wave. For the sums over the Fermi surface, the phonons and their coupling were interpolated onto a much denser mesh.", "The resistivity that is given without an axis is the inverse of the conductivity's mean over directions, the mean free path is a mean too, and the plasma energy a root mean square.", "Spin–orbit coupling is left out, which may matter with Ir.", "In our tests on 20 superconductors, λ in r²SCAN was typically 1.5 times the value inferred from experiment."], "caution": "Some of these results are doubtful; see the notes after them.", "structure": {"cell": {"a": 3.17, "c": 16.371}, "sites": [["Mg", "4e", 0, 0, 0.4112], ["Ir", "2a", 0, 0, 0], ["Ag", "4e", 0, 0, 0.1954]], "relaxed_in": "r²SCAN", "starting_structure": "a guess, made by putting other elements into another crystal's structure, and relaxing or resizing it with learned potentials"}, "values": {"resistivity_300K_microohm_cm": 6.3, "resistivity_by_axis_300K_microohm_cm": {"a": 6.6, "c": 5.7}, "resistivity_rise_300K_percent_per_K": 0.35, "resistivity_77K_microohm_cm": 1.2, "resistivity_of_8nm_wire_along_best_of_three_axes_300K_microohm_cm": 20, "current_weighted_mean_free_path_300K_nm": 21, "drude_lifetime_300K_fs": 20, "electronic_thermal_conductivity_by_wiedemann_franz_300K_W_per_m_K": 120, "plasma_energy_eV": 6.2, "plasma_energy_by_axis_eV": {"a": 6.0, "c": 6.5}, "root_mean_square_fermi_speed_1e6_m_per_s": 0.93, "states_of_both_spins_at_fermi_level_per_eV_per_atom": 0.28, "electron_phonon_coupling_lambda": 0.21, "transport_electron_phonon_coupling": 0.21, "phonon_energy_below_which_half_of_the_transport_coupling_lies_meV": 11, "phonon_energy_below_which_half_of_the_resistivity_at_77K_lies_meV": 9.4}, "ground_state": {"method": "r²SCAN", "program": "dft", "energy_above_hull_meV_per_atom": 4, "magnetic_order": "none"}, "notes_on_the_results": {"notes": ["In μΩ cm, the resistivity is 1207 times the transport coupling, λ_tr, over the square of the plasma energy in eV, times 0.97 for how fully 300 K excites the phonons, and times 0.98 for the rest: the current favours the states that scatter least, and the bands change within kT of the Fermi level. The rise with temperature and the value at 77 K are by Ziman's formula, which at 77 K lay 10 to 80% above the full Boltzmann equation in our tests.", "The wire is a square one along c, the best of three directions at right angles, whose walls scatter every electron diffusely. Wires in other directions may differ: in our two tests on cubic metals, they gave up to 7% more in NiAl, and about twice as much in ReO₃.", "The mean free path isn't scaled to the converged plasma energy, and its convergence with the mesh for the Fermi surface wasn't checked. With an eighth of the points on the mesh for the Fermi surface, the resistivity comes out within 1%, and the wire's differs by under 1%. The full mesh's density of states is within 3% of the converged one. The phonons' own mesh wasn't refined. The phonons were calculated directly at none of the wavevectors that would double the primitive cell, so an instability there could be missed."]}, "run_times": {"this_property": ["r²SCAN single point, 2 runs (5 atoms): 6 s (100 k-points) and 10 s (1,024 k-points) on 4 vCPUs (Intel Xeon).", "r²SCAN relaxation (5 atoms, 576 k-points, 3 steps): 9 s on 4 vCPUs (Intel Xeon).", "r²SCAN DFPT electron–phonon coupling with its ground state, Boltzmann resistivity and Eliashberg equations (5 atoms, 200 k-points, 25-point q-mesh, 5,400-point fine k- and q-mesh): 45 min on 16 vCPUs (Intel Xeon).", "Together these used 12 vCPU-hours."]}}